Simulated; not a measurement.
{"formula": "HfSiO4", "space_group": "I4_1/amd", "property": "point defect", "of": {"defect": "interstitial N"}, "method": {"name": "HSE06 supercell at one k-point, with the atoms relaxed from where r²SCAN left them after a search in PBEsol, and corrected for its size, with r²SCAN's changes of energy in a larger supercell of 252 atoms", "program": "VASP 6.6.1, with our DFT code for the band gap and the permittivities, and pydefect 0.10.1 for the correction", "known_error": "This sort of defect wasn't checked systematically, but donors' levels deeper than 0.1 eV were 0.3 eV from measured ones on average, and anion vacancies' 0.5 eV; those tests had no larger supercell and no relaxation in the hybrid. This method failed a later check on impurities of many sorts, though it would have passed without the cases in Ge. It missed 11 of 52 measured levels, and we allowed at most a fifth. With each missed one put at a band edge, it was off by 17% of the gap on average, and a guess of mid-gap by 24%. That leaves out 54 more, which it hadn't settled or hadn't been run for. Of the 33 in hosts other than Ge it missed 2, and was off by 9%, against that guess's 24%."}, "notes": ["The remaining notes are on the crystal's structure and ground state.", "The gap in r²SCAN is typically 20 to 30% too narrow, by our tests."], "caution": "Some of these results are doubtful; see the notes after them.", "structure": {"origin_choice": 2, "cell": {"a": 6.582, "c": 5.971}, "sites": [["Hf", "4a", 0, 0.75, 0.125], ["Si", "4b", 0, 0.25, 0.375], ["O", "16h", 0, 0.0654, 0.1949]], "relaxed_in": "r²SCAN", "starting_structure": "a measured one from the Crystallography Open Database"}, "values": {"host_band_gap_eV": 7.23, "stable_charges": null, "transition_levels": [{"charges": "+5/+3", "above_valence_band_eV": 0.37, "below_conduction_band_eV": 6.87}, {"charges": "+3/0", "above_valence_band_eV": null, "below_conduction_band_eV": null}, {"charges": "0/-1", "above_valence_band_eV": 3.07, "below_conduction_band_eV": 4.17}, {"charges": "-1/-3", "above_valence_band_eV": 4.84, "below_conduction_band_eV": 2.39}], "capture_of_a_carrier": {"charge_before": 0, "captures": "electron", "zero_phonon_line_eV": 4.17, "relaxation_energy_eV": 1.66, "mean_phonon_energy_meV": 80, "huang_rhys_factor": 20.7, "classical_barrier_to_nonradiative_capture_eV": 0.94, "emission_peak_if_radiative_eV": 2.5, "emission_width_at_300_K_eV": 0.9}}, "ground_state": {"method": "r²SCAN", "program": "our DFT code", "energy_above_hull_meV_per_atom": 0, "magnetic_order": "none"}, "notes_on_the_results": {"notes": ["Charges from +5 to −3 were calculated, in a supercell of 96 atoms whose images lie 11.1 Å apart. There, at one mean-value k-point, away from Γ, VASP relaxed 41 defect structures with PBEsol, and then, with r²SCAN, the best at each charge that the defect held. A relaxation stops, often at its first step in the second functional, once it is predicted to gain under 4 meV more in the first or 8 meV in the second, and that gain is counted. One that runs out of steps may have up to 50 meV left. The size correction (after Kumagai and Oba) uses a static permittivity of 11.6.", "VASP then relaxed the perfect cell and nine of the defect's structures in HSE06, on the same lattice. The perfect cell's atoms moved by up to 0.01 Å, which gained 0.01 eV, and the defect's structures were given the same moves beforehand. The valence-band top is the perfect cell's highest level, moved by r²SCAN's step from its k-point to the true top. The gap of 7.23 eV is HSE06's by our DFT code on r²SCAN's structure, less the 0.01 eV by which relaxing narrowed it at the cell's k-point. These values leave out spin–orbit coupling, which hardly changes the ground state's gap.", "The study in r²SCAN has these doubts. The closed shell at a charge of +1 came out unstable beside a stable open one, from whose structure it wasn't started. So a lower form or spin of it may have been missed, and its energy and levels aren't settled. The hybrid started only from its structures, so a level beside a charge of +1 isn't settled here either.", "With r²SCAN, VASP also relaxed the states that are stable or nearly so in a larger supercell, of 252 atoms whose images lie 14.5 Å apart, and corrected them likewise. That changed their energies by +0.48 eV at +5, +0.26 eV at +4, +0.20 eV at +3, +0.15 eV at +2, −0.02 eV at +1, −0.03 eV at 0, −0.01 eV at −1, +0.12 eV at −2 and +0.23 eV at −3. HSE06 wasn't run in that cell, and its energies at those charges are given the same changes. A still larger cell might move a level by up to as much again, either way.", "As the Fermi level rises through the gap, the defect's charge seems to go from +5 to +3, then 0, then −1, then −3. (+5/+3) lies 0.37 eV above the valence-band top and 6.87 eV below the conduction-band bottom. It takes more than one electron at once (negative U), and there the charge +4 lies 0.23 eV higher. (+3/0) isn't settled, and came out 2.16 eV above the valence-band top and 5.08 eV below the conduction-band bottom. It takes more than one electron at once (negative U), and there the charge +2 lies 0.64 eV higher and +1 lies 0.29 eV higher. (0/−1) lies 3.07 eV above the valence-band top and 4.17 eV below the conduction-band bottom. (−1/−3) lies 4.84 eV above the valence-band top and 2.39 eV below the conduction-band bottom. It takes more than one electron at once (negative U), and there the charge −2 lies 0.94 eV higher.", "Counting from the valence-band top, the study from r²SCAN's energies, in HSE06's gap of 7.24 eV on r²SCAN's structure, has (+5/+4) at 0.16 eV; (+4/+3) at 0.31 eV; (+3/0) at 2.05 eV; (0/−1) at 3.04 eV; (−1/−3) at 4.75 eV. Not all of that study's levels are settled.", "At a charge of −3, it has 2 Si at 1.81 Å and 2 Hf at 2.19 to 2.33 Å, and one O atom has moved 0.9 Å away from it. At a charge of −1, it has 1 O at 1.49 Å and 1 Si at 1.71 Å, and one O atom has moved 0.9 Å away from it. At a charge of 0, with one unpaired electron and 87% of the atoms' spin on one N and one O, it has 1 O at 1.36 Å, and one O atom has moved 0.8 Å away from it. At a charge of +3, it has 2 O at 1.26 Å, and one Si atom has moved 1.9 Å away from it. At a charge of +5, it has 3 O at 1.23 to 1.26 Å, and one Si atom has moved 2.5 Å away from it.", "At a charge of +1 it can rearrange, but the best such structure that was found misses being stable by 0.29 eV where it comes nearest: it has 1 O at 1.23 Å.", "The defect's own relaxation in HSE06 gained 0.03 eV at +5, 0.05 eV at +4, 0.02 eV at +3, 0.02 eV at +2, 0.02 eV at +1, 0.02 eV at 0, 0.02 eV at −1, 0.02 eV at −2 and 0.01 eV at −3.", "At a charge of 0 the defect can capture an electron from the conduction-band bottom, which frees 4.17 eV. The atoms then move, by 3.8 amu^½ Å in mass-weighted distance, and give 1.66 eV to phonons, so the emission peaks at 2.50 eV. Of that relaxation, 0.40 eV is the correction for the cell's size, mostly for the ions' polarisation beyond it. The motion and its forces are only those within the cell. By the forces that set off that motion, the phonons' mean energy is 80 meV, and so the Huang–Rhys factor is 21. That makes the band 0.86 eV wide at half its height in the cold, and 0.90 eV at 300 K. The two states' parabolas cross 0.94 eV up, which is the classical barrier to capture without light. Any error in HSE06's gap passes into these energies. Stiff modes rule the phonons' mean energy, so the Huang–Rhys factor is a lower bound. In our one test, HSE06 put the emission of C in GaN 0.6 eV too low.", "At a charge of +5 the correction for the cell's size is 3.7 eV. It takes the charge as a point, and hasn't been tested here at so high a charge, so what rests on that state is less sure than usual.", "Each charge's spin was chosen at a k-point that splits degenerate levels, and in PBEsol unless another came close there, so a higher one may be the true one. Only its likeliest places were calculated, so a lower one may have been missed. At a charge of +5 it has pushed one Si so far that it may have taken that atom's site, and left that atom as the interstitial. The two may then cost less apart. Only the nearest neighbours are listed, so longer bonds may be left out.", "In the study in r²SCAN, the last hole at a charge of +5 is bound hardly more deeply, if at all, than one that traps itself in the perfect crystal, which gains 0.36 eV with its self-interaction avoided. So it may belong or pass to the host, and that charge may not be stable. HSE06 often makes so wide a gap too narrow, by a few tenths of an eV or, in the widest, by over 2 eV, so levels may lie further from one edge or both than is given, and one just inside the true gap may be missed.", "This defect has no settled list of stable charges in r²SCAN, HSE06 or DD-RSH-CAM, so the functionals aren't compared on those, or on whether it has donor or acceptor levels. Of the levels that can be compared, (+5/+3) differs most: HSE06 and DD-RSH-CAM put it 5% and 16% of the way up their gaps, and differ by 11% of the gap. Levels that aren't settled in r²SCAN, HSE06 or DD-RSH-CAM are left out of this comparison, and the functionals may differ more on those. These results aren't independent: each hybrid starts from r²SCAN's structures and spins and tries no other charge, and r²SCAN takes HSE06's band edges.", "Across a series of dopants between the atoms in this crystal, r²SCAN, HSE06 and DD-RSH-CAM agree on the trend of the levels that all three give as values. Among 6 dopants, 15 pairs of those levels have the same charges and lie at least 5% of the gap apart in some functional, and all three put 15 of these pairs in the same order. That leaves out any level that one of them doesn't settle, on which they may agree less. On whether a dopant can turn positive, negative, both or neither anywhere in the gap, they agree for 5 of the 5 whose stable charges all three give."]}, "run_times": {"this_property": ["Our DFT code, r²SCAN single point (12 atoms, 4×4×4 k-mesh): 4 s on 4 vCPUs (AMD EPYC 9R45).", "Our DFT code, HSE06 single point with band energies (12 atoms, 45 k-points, bands at 6 k-points): 41 s on 16 vCPUs (AMD EPYC).", "Our DFT code, r²SCAN single point with band energies (12 atoms, 192 k-points, bands at 4 k-points): 10 s on 4 vCPUs (AMD EPYC).", "Our DFT code, r²SCAN DFPT Γ-point phonons, permittivity and Born charges with their ground state (12 atoms, 4×4×4 k-mesh, further k-points of its own for the field's response): 31 s on 4 vCPUs (AMD EPYC 9R45).", "pydefect, finite-size charge corrections, 73 runs: 1 to 5 s each on 4 vCPUs, summing to 2.8 min.", "Its runs, timed or not, include those on the perfect crystal, and the semilocal search for the defect's structures."]}}